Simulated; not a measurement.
{"formula": "CaYPd4In2", "space_group": "P-6m2", "property": "surface energy and work function", "of": {"face": "(1 0 -1 0)", "terminations": ["CaPd2, with YPd2 at 1.32 Å beneath it as cut", "2 In, with YPd2 at 1.32 Å beneath it as cut"]}, "method": {"name": "r²SCAN on a slab", "program": "dft", "known_error": "In our r²SCAN tests, work functions were 0.2 eV too low on average and up to 0.7 (37 faces of 16 crystals), and five elements' mean surface energies within 21% of measurement; compounds' are untested."}, "notes": ["The surface stress is rough: in our test on one face of a metal, it went from 0.8 to 1.9 N/m with the mesh and the thickness.", "The cut breaks 14.6 Pd–In (2.74 to 2.76 Å), 9.7 Ca–In (3.47 Å), 4.9 Ca–Pd (3.07 Å), 4.9 Pd–Pd (3.03 Å), 4.9 Y–In (3.47 Å) and 4.9 Y–Pd (3.02 Å) bonds per nm², for the two new faces together.", "The slab's two sides differ, so its energy and stress are their means, and any pair of numbers is in the order of the terminations.", "The slab is bare and stoichiometric. A learned potential (PET-OMat) chose its cut and starting positions, from which r²SCAN relaxed it, with its middle held. A reconstruction may have been missed, and no other thickness was tried."], "structure": {"cell": {"a": 4.587, "c": 8.969}, "sites": [["Ca", "1a", 0, 0, 0], ["Y", "1d", "1/3", "2/3", 0.5], ["Pd", "2g", 0, 0, 0.3377], ["Pd", "2h", "1/3", "2/3", 0.1735], ["In", "2i", "2/3", "1/3", 0.2503]], "relaxed_in": "r²SCAN", "starting_structure": "a calculated one from the Open Quantum Materials Database", "slab": {"atoms": 24, "thickness_A": 11.9, "surface_cell": {"a": 4.59, "b": 8.97, "gamma": 90.0}}}, "values": {"mean_surface_energy_J_per_m2": 1.2, "work_function_eV": [3.41, 3.92], "mean_tensile_surface_stress_averaged_over_directions_N_per_m": 1.1, "outer_atoms_move_out_from_slab_middle_A": [{"Ca": -0.07, "Pd": -0.18}, {"In": -0.07}]}, "ground_state": {"method": "r²SCAN", "program": "dft", "energy_above_hull_meV_per_atom": 11, "magnetic_order": "none"}, "notes_on_the_results": {"notes": ["Another cut of this face gives 1.23 J/m², as the mean of its two sides."]}, "run_times": {"this_property": ["The learned potential PET-OMat, first guess at the structure, which DFT may not use (8 atoms): 9 s on 4 vCPUs (AMD EPYC).", "The learned potential PET-OMat, screening and relaxations of candidate slabs, 3 runs (at most 112 atoms): from 74 s (1 face) to 4.2 min (13 faces) on 16 vCPUs (AMD EPYC), summing to 7.3 min.", "r²SCAN relaxation in a fixed cell, 6 runs (cell with vacuum): from 17 s (16 atoms, 64 k-points, 4 steps) to 3.4 min (48 atoms, 16 k-points, 6 steps) on 16 vCPUs (Intel Xeon), summing to 11 min.", "r²SCAN single point, 9 runs: from 29 s (16 atoms, 144 k-points, cell with vacuum) to 2.9 min (48 atoms, 36 k-points, cell with vacuum) on 16 vCPUs, summing to 15 min.", "r²SCAN single point, 3 runs (8 atoms): from 25 s (1,152 k-points) to 3.1 min (1,296 k-points) on 4 vCPUs (Intel Xeon), summing to 5.6 min.", "Together these used 9.4 vCPU-hours.", "These runs were for 6 cuts of its faces together."]}}